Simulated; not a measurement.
{"formula": "NaPrSe2", "space_group": "R-3m", "property": "band gap", "method": {"name": "HSE06, without phonons or spin–orbit coupling", "program": "our DFT code", "known_error": "In our tests on six semiconductors with 4f electrons in the core, HSE06's gap was narrower than the measured one, mostly an edge of absorption, by 0.35 eV on average and by up to 0.6."}, "notes": ["Real 4f levels can lie within the gap, and absorb light below it.", "Coordinates of k are in the reciprocal axes of the conventional cell.", "The remaining notes are on the crystal's structure and ground state.", "Pr is calculated as trivalent, with its 4f electrons held in the core, so their moment and levels are left out. Its PAW file is pslibrary's, regenerated with an added f projector that was set by agreement with VASP."], "values": {"band_gap_eV": 2.49, "gap_type": "indirect", "valence_top_at": "Γ", "conduction_bottom_at": "zone-boundary point k = (0, 0.5, 1)", "least_direct_gap_eV": 3.26, "least_direct_gap_at": "zone-boundary point k = (0, 0.5, 1)"}, "structure": {"cell": {"a": 4.282, "c": 20.653}, "sites": [["Na", "3a", 0, 0, 0], ["Pr", "3b", 0, 0, 0.5], ["Se", "6c", 0, 0, 0.2474]], "relaxed_in": "r²SCAN+rVV10", "starting_structure": "a calculated one from the Materials Project"}, "ground_state": {"method": "r²SCAN+rVV10", "program": "our DFT code", "energy_above_hull_meV_per_atom": 0, "band_gap_eV": 2.05, "magnetic_order_without_4f_moments": "none"}, "run_times": {"this_property": ["Our DFT code, HSE06 single point with band energies (4 atoms, 108 k-points, bands at 2 k-points): 22 s on 16 vCPUs (AMD EPYC)."]}}